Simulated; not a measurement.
{"formula": "KSbCl6", "space_group": "C2/c", "property": "band gap", "method": {"name": "HSE06, without phonons or spin–orbit coupling, but for the values that name the coupling", "program": "dft", "known_error": "In our tests on 31 oxides and halides of Zn, Cd, Ga, In, Ge, Sn or Sb, HSE06's gap was nearly always narrower than the measured one, by 0.55 eV on average."}, "notes": ["The change that spin–orbit coupling makes to the gap is from HSE06 made self-consistent with it.", "Coordinates of k are in the reciprocal axes of the conventional cell."], "caution": "The crystal's structure or ground state is in some doubt; see the notes after the results.", "structure": {"cell": {"a": 9.74, "b": 9.008, "c": 10.451, "beta": 90.98}, "sites": [["K", "4e", 0, 0.5242, 0.25], ["Sb", "4c", 0.25, 0.25, 0], ["Cl", "8f", 0.0188, 0.1922, 0.9422], ["Cl", "8f", 0.1962, 0.2286, 0.2223], ["Cl", "8f", 0.1938, 0.4906, 0.5025]], "relaxed_in": "r²SCAN+rVV10", "starting_structure": "a calculated one from the Alexandria database"}, "values": {"band_gap_eV": 3.28, "gap_type": "indirect, but nearly direct", "valence_top_at": "zone-boundary point k = (0.5, 0.5, 0)", "conduction_bottom_at": "Γ", "least_direct_gap_eV": 3.3, "least_direct_gap_at": "Γ", "band_gap_with_spin_orbit_eV": 3.28, "least_direct_gap_with_spin_orbit_eV": 3.3}, "ground_state": {"method": "r²SCAN+rVV10", "program": "dft", "energy_above_hull_meV_per_atom": 0, "band_gap_eV": 2.39, "band_gap_with_spin_orbit_eV": 2.39, "magnetic_order": "none"}, "notes_on_the_results": {"notes": ["The remaining notes are on the crystal's structure and ground state.", "The crystal's relaxation moved far from the starting structure."]}, "run_times": {"this_property": ["HSE06 single point with band energies (16 atoms, 30 k-points, bands at 4 k-points): 20 s on 32 vCPUs (Intel Xeon).", "HSE06 single point with band energies (16 atoms, 8 k-points, bands at 1 k-point): 25 s on 16 vCPUs (Intel Xeon).", "HSE06+SOC single point with band energies (16 atoms, 8 k-points, bands at 1 k-point): 55 s on 16 vCPUs (AMD EPYC).", "Together these used 32 vCPU-minutes."]}}